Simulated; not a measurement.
{"material": "amorphous B₀.₇Hf₀.₃O₁N₀.₄₃ on monolayer MoS₂", "family": "amorphous insulators on monolayer channels", "design": {"channel": "MoS2", "host": "B", "guest": "Hf", "share": 0.3, "nitrogen": 0.3}, "what": "one periodic stack of amorphous B₀.₇Hf₀.₃O₁N₀.₄₃ and monolayer MoS₂, with two interfaces", "formula": "Hf17Mo12B39H8N25O59S24", "method": "A stack is periodic, with one perfect trigonal prismatic sheet of 12 formula units between the two faces of a film of the insulator. The film was melted and quenched alone by the learned potential PET-MAD, with every mass set to 25 u, and four hydrogens on each face, which extra anions balance (two H₂O in an oxide). Restraints kept it within 21 Å, the anions apart, and each hydrogen on an anion near its face. That potential, with D3's dispersion, laid the sheet on the film and set the stack's height. Then r²SCAN+rVV10 relaxed its atoms for up to about eight steps at Γ, and r²SCAN at one other k-point lined up the sheet and the film's middle by the potentials at their atoms. The insulator's edges are medians over 6 cells of the glass alone, which PET-MAD quenched and r²SCAN relaxed. They are from PBE0 with 1/ε∞ of exact exchange, in one snapshot of PET-MAD's zero-point and 300 K vibrations. The sheet is cut from the 2H crystal, as r²SCAN+rVV10 relaxes that. Its edges are the free sheet's in HSE06, each moved as spin–orbit coupling moves r²SCAN's. The code is our DFT code, but for the crystal, the spin–orbit shifts and the glass's ε∞, which are VASP's.", "check_against_measurements": {"summary": "This method failed its check, against 20 barriers for holes by photoemission on MoS₂ and WS₂ of one or more layers. A change of insulator was 1.31 eV off (root mean square), where 0.5 was allowed and predicting no change gives 1.28. The values were 1.0 eV off, and the worst, one each of TiO₂ and ZnO, 2.5 eV. Three changes of channel on silica were 0.95 eV off, against 0.57. Six conduction edges by internal photoemission were from 0.4 eV too low to 1.4 eV too high. These figures are from before hydrogen was tethered to the anions in the melt. The channel's gap, which the barrier for electrons subtracts, is unchecked, as are the density, the permittivity and the bonds.", "properties": {}}, "caveats": ["The barriers rest on the dipoles of the film's faces, which the potential and the assumed amount of hydrogen set, and the standard errors leave that out. The potential feels no long-range field, and nothing keeps a film unpolarised. So a stack's barriers are for the film's middle, between faces whose own can differ by 2 eV. An insulator that is grown on a sheet may meet it quite differently, and its screening of the sheet's gap isn't included.", "A stack has a gap if r²SCAN gives it over 0.3 eV at its one k-point. The others are averaged in, and the mean is unsound if they are the majority.", "By our own rule, a cell is partly crystallised if its cations' strongest Bragg peak is over half a perfect crystal's. Glassy ones have 0.15 to 0.4 of it, and some lie between.", "The hybrid's gaps of these glasses can miss those of real films by about 2 eV either way. Silica's is 9.9 eV against a measured 8.9 (Afanas'ev and Stesmans, 2000).", "The quick quench leaves defects in some films, such as molecules of water, or silicon with under four anions."], "this_stack": {"electron_barrier_ev": 3.673, "hole_barrier_ev": 0.663, "r2scan_gap_at_one_k_point_ev": 1.115}, "mean_of_all_stacks": {"electron_barrier_ev": 2.677, "hole_barrier_ev": 1.661, "percent_with_a_gap": 100.0}, "partly_crystallised": false, "strongest_bragg_peak_of_the_cations": 0.151, "closest_pair_across_without_hydrogen": {"atoms": "S–B", "angstrom": 2.59}, "hydrogens_on_no_anion": 0, "oxygens_with_two_or_more_hydrogens": 0, "quench_ps": 14.1, "structure_from_learned_potential": {"lattice_angstrom": [[11.0, 0.0, 0.0], [-5.5, 9.526, 0.0], [0.0, 0.0, 25.639]], "sites_fractional": [["Mo", 0.1677, 0.6839, 0.0448], ["S", 0.8366, 0.3524, 0.9827], ["S", 0.8346, 0.3501, 0.1037], ["Mo", 0.3346, 0.0174, 0.043], ["S", 0.0025, 0.683, 0.983], ["S", 0.0001, 0.6847, 0.1044], ["Mo", 0.1685, 0.1842, 0.0424], ["S", 0.8349, 0.8493, 0.9816], ["S", 0.835, 0.8519, 0.1028], ["Mo", 0.337, 0.518, 0.0439], ["S", 0.0039, 0.1863, 0.9817], ["S", 0.0014, 0.1833, 0.1031], ["Mo", 0.5014, 0.8505, 0.0421], ["S", 0.1731, 0.5216, 0.9849], ["S", 0.1687, 0.517, 0.1048], ["Mo", 0.5009, 0.3511, 0.0425], ["S", 0.1683, 0.0168, 0.9819], ["S", 0.1673, 0.0175, 0.1031], ["Mo", 0.6678, 0.6843, 0.0425], ["S", 0.3351, 0.3518, 0.982], ["S", 0.3346, 0.3487, 0.1035], ["Mo", 0.8363, 0.0179, 0.0415], ["S", 0.501, 0.6831, 0.9818], ["S", 0.5036, 0.6878, 0.103], ["Mo", 0.6688, 0.1849, 0.0422], ["S", 0.3307, 0.8478, 0.9837], ["S", 0.3368, 0.8522, 0.1042], ["Mo", 0.8346, 0.5174, 0.0435], ["S", 0.5013, 0.1842, 0.9817], ["S", 0.5031, 0.1856, 0.1029], ["Mo", 0.0013, 0.8504, 0.0426], ["S", 0.6685, 0.5174, 0.9821], ["S", 0.6658, 0.5173, 0.1031], ["Mo", 0.003, 0.3513, 0.0433], ["S", 0.6677, 0.0187, 0.9806], ["S", 0.6694, 0.0179, 0.1024], ["O", 0.5002, 0.4094, 0.8186], ["B", 0.7331, 0.7044, 0.3288], ["B", 0.4112, 0.4329, 0.4776], ["N", 0.2903, 0.7004, 0.8623], ["B", 0.5855, 0.2233, 0.3986], ["B", 0.4219, 0.8301, 0.8687], ["B", 0.8544, 0.9961, 0.8471], ["N", 0.4424, 0.5628, 0.5015], ["B", 0.7194, 0.1364, 0.7608], ["O", 0.7384, 0.7215, 0.529], ["O", 0.4537, 0.2787, 0.2499], ["O", 0.5554, 0.8461, 0.8585], ["N", 0.0987, 0.8259, 0.6084], ["O", 0.3059, 0.8623, 0.4142], ["O", 0.1067, 0.192, 0.2821], ["B", 0.4659, 0.5523, 0.3979], ["N", 0.6615, 0.1877, 0.4376], ["B", 0.1552, 0.3018, 0.2544], ["O", 0.1092, 0.8077, 0.341], ["O", 0.5865, 0.8632, 0.7064], ["O", 0.2971, 0.4096, 0.7182], ["O", 0.3443, 0.0609, 0.2074], ["Hf", 0.4461, 0.9222, 0.718], ["O", 0.9733, 0.6655, 0.7653], ["B", 0.8928, 0.574, 0.2447], ["N", 0.7974, 0.215, 0.6482], ["Hf", 0.6423, 0.0931, 0.8584], ["N", 0.8534, 0.2203, 0.7477], ["O", 0.0924, 0.4958, 0.771], ["Hf", 0.1862, 0.5292, 0.6963], ["N", 0.4841, 0.5603, 0.2064], ["O", 0.695, 0.9877, 0.2712], ["O", 0.9081, 0.3824, 0.4646], ["N", 0.8279, 0.6392, 0.6013], ["B", 0.7887, 0.2852, 0.4521], ["Hf", 0.0512, 0.5097, 0.5199], ["O", 0.371, 0.8679, 0.5346], ["O", 0.5723, 0.6835, 0.4026], ["Hf", 0.6195, 0.7491, 0.4762], ["N", 0.3238, 0.2977, 0.5082], ["O", 0.4353, 0.9566, 0.8784], ["O", 0.6191, 0.1437, 0.5804], ["B", 0.209, 0.0014, 0.7651], ["B", 0.1836, 0.5852, 0.8819], ["B", 0.2908, 0.7263, 0.523], ["N", 0.7645, 0.8666, 0.8194], ["O", 0.5332, 0.5595, 0.6911], ["Hf", 0.4131, 0.0258, 0.5913], ["O", 0.0707, 0.9494, 0.7721], ["O", 0.3187, 0.8685, 0.6493], ["Hf", 0.3156, 0.4693, 0.5669], ["O", 0.2646, 0.9101, 0.7615], ["B", 0.9747, 0.7482, 0.3261], ["Hf", 0.0444, 0.1764, 0.3598], ["O", 0.998, 0.6546, 0.5378], ["O", 0.8211, 0.7312, 0.7328], ["N", 0.2719, 0.0912, 0.615], ["N", 0.0542, 0.4714, 0.8778], ["Hf", 0.9128, 0.7927, 0.8127], ["Hf", 0.9804, 0.3119, 0.8187], ["Hf", 0.246, 0.9995, 0.3664], ["O", 0.3162, 0.0681, 0.2983], ["N", 0.6443, 0.3417, 0.3671], ["O", 0.5788, 0.5381, 0.584], ["B", 0.2468, 0.7146, 0.4225], ["B", 0.1758, 0.7774, 0.6408], ["N", 0.2116, 0.4185, 0.2274], ["B", 0.6488, 0.449, 0.3462], ["O", 0.0849, 0.3736, 0.3653], ["Hf", 0.0811, 0.1689, 0.526], ["B", 0.6581, 0.1515, 0.6314], ["N", 0.2235, 0.6644, 0.4746], ["O", 0.2528, 0.2198, 0.3755], ["O", 0.8712, 0.0318, 0.5113], ["B", 0.3715, 0.2056, 0.5101], ["O", 0.6986, 0.7929, 0.3039], ["O", 0.9327, 0.6836, 0.2785], ["Hf", 0.6305, 0.7245, 0.7328], ["O", 0.7731, 0.5262, 0.2167], ["N", 0.3975, 0.3597, 0.6332], ["B", 0.3362, 0.3554, 0.388], ["O", 0.1437, 0.284, 0.819], ["B", 0.5976, 0.5501, 0.821], ["B", 0.372, 0.1372, 0.2527], ["O", 0.07, 0.7716, 0.8521], ["B", 0.1444, 0.9713, 0.5922], ["O", 0.5413, 0.0849, 0.6644], ["B", 0.2099, 0.4968, 0.372], ["Hf", 0.4709, 0.9985, 0.4639], ["O", 0.8515, 0.5529, 0.6878], ["B", 0.8874, 0.2554, 0.6937], ["N", 0.5434, 0.6462, 0.8058], ["O", 0.1297, 0.3728, 0.5254], ["O", 0.252, 0.6268, 0.5626], ["O", 0.3002, 0.1429, 0.7627], ["O", 0.3369, 0.5456, 0.6434], ["O", 0.3164, 0.7184, 0.7424], ["N", 0.4531, 0.4252, 0.4247], ["O", 0.8405, 0.8946, 0.4334], ["N", 0.6483, 0.5539, 0.3181], ["O", 0.9701, 0.508, 0.2385], ["O", 0.8668, 0.2306, 0.2697], ["O", 0.0108, 0.1468, 0.4419], ["O", 0.6524, 0.1513, 0.2258], ["O", 0.9681, 0.9815, 0.8664], ["O", 0.7361, 0.5997, 0.8316], ["O", 0.4455, 0.1168, 0.3999], ["N", 0.838, 0.1139, 0.8544], ["O", 0.9407, 0.4023, 0.5825], ["B", 0.6186, 0.7823, 0.8302], ["O", 0.5769, 0.8994, 0.4735], ["Hf", 0.165, 0.7011, 0.7926], ["O", 0.7614, 0.3043, 0.8492], ["O", 0.12, 0.6479, 0.6612], ["B", 0.2777, 0.2237, 0.6177], ["Hf", 0.5845, 0.4772, 0.2415], ["B", 0.9751, 0.708, 0.581], ["B", 0.9247, 0.3308, 0.6256], ["B", 0.7183, 0.6362, 0.569], ["B", 0.8996, 0.0234, 0.461], ["O", 0.2198, 0.6262, 0.3806], ["N", 0.8668, 0.76, 0.3574], ["B", 0.7529, 0.9366, 0.3058], ["B", 0.7793, 0.5365, 0.6422], ["B", 0.8821, 0.6476, 0.7256], ["B", 0.9185, 0.879, 0.3912], ["B", 0.738, 0.1234, 0.2558], ["B", 0.3493, 0.4947, 0.2155], ["N", 0.5903, 0.0613, 0.7796], ["O", 0.6491, 0.4151, 0.6407], ["B", 0.3927, 0.4675, 0.6726], ["O", 0.1701, 0.245, 0.599], ["N", 0.3338, 0.4827, 0.3694], ["N", 0.019, 0.3525, 0.6699], ["O", 0.8547, 0.0223, 0.3401], ["Hf", 0.3154, 0.3199, 0.7828], ["N", 0.4123, 0.1134, 0.5134], ["O", 0.0813, 0.9971, 0.5516], ["O", 0.0559, 0.9846, 0.3868], ["B", 0.5451, 0.432, 0.6198], ["H", 0.5644, 0.071, 0.216], ["H", 0.2766, 0.9636, 0.213], ["H", 0.8887, 0.3218, 0.2558], ["H", 0.0575, 0.551, 0.2573], ["H", 0.7359, 0.3756, 0.8425], ["H", 0.1144, 0.812, 0.8849], ["H", 0.0489, 0.0645, 0.8797], ["H", 0.986, 0.4493, 0.9079]]}, "structure_after_r2scan": {"lattice_angstrom": [[11.0, 0.0, 0.0], [-5.5, 9.526, 0.0], [0.0, 0.0, 25.639]], "sites_fractional": [["Mo", 0.1668, 0.7445, 0.0452], ["S", 0.8348, 0.4124, 0.9829], ["S", 0.8344, 0.4105, 0.1046], ["Mo", 0.3342, 0.078, 0.0445], ["S", 0.0013, 0.745, 0.9837], ["S", 0.999, 0.7437, 0.1059], ["Mo", 0.1671, 0.2441, 0.0434], ["S", 0.8335, 0.9099, 0.9833], ["S", 0.8337, 0.9119, 0.1049], ["Mo", 0.3355, 0.578, 0.0444], ["S", 0.001, 0.2441, 0.9825], ["S", 0.0005, 0.244, 0.1046], ["Mo", 0.4998, 0.91, 0.0434], ["S", 0.1709, 0.5813, 0.9844], ["S", 0.1676, 0.5764, 0.1055], ["Mo", 0.5012, 0.4112, 0.0433], ["S", 0.1675, 0.0768, 0.9831], ["S", 0.1675, 0.0786, 0.1053], ["Mo", 0.667, 0.744, 0.0443], ["S", 0.3343, 0.4115, 0.9826], ["S", 0.3341, 0.4095, 0.1038], ["Mo", 0.8342, 0.0779, 0.0432], ["S", 0.5008, 0.7433, 0.9832], ["S", 0.501, 0.7446, 0.1054], ["Mo", 0.6675, 0.2449, 0.0433], ["S", 0.3306, 0.9098, 0.9843], ["S", 0.3347, 0.9107, 0.1052], ["Mo", 0.8341, 0.5778, 0.0439], ["S", 0.4998, 0.2435, 0.9826], ["S", 0.502, 0.2458, 0.1048], ["Mo", 0.0006, 0.911, 0.0444], ["S", 0.6678, 0.5784, 0.9826], ["S", 0.6677, 0.5768, 0.1046], ["Mo", 0.0012, 0.4107, 0.0436], ["S", 0.6665, 0.0777, 0.9816], ["S", 0.6671, 0.0778, 0.1039], ["O", 0.4985, 0.3925, 0.8187], ["B", 0.7234, 0.6843, 0.3301], ["B", 0.4083, 0.4169, 0.4746], ["N", 0.2936, 0.6897, 0.8636], ["B", 0.5812, 0.2037, 0.3973], ["B", 0.4266, 0.8174, 0.8688], ["B", 0.8535, 0.9784, 0.8434], ["N", 0.4421, 0.5457, 0.4999], ["B", 0.7211, 0.122, 0.7577], ["O", 0.7369, 0.7089, 0.5295], ["O", 0.4507, 0.2665, 0.2511], ["O", 0.5591, 0.8321, 0.8573], ["N", 0.0979, 0.8126, 0.6078], ["O", 0.2957, 0.8485, 0.4135], ["O", 0.0987, 0.1602, 0.2788], ["B", 0.4655, 0.5404, 0.3962], ["N", 0.6561, 0.1693, 0.437], ["B", 0.1622, 0.2685, 0.2503], ["O", 0.1019, 0.7949, 0.3391], ["O", 0.5851, 0.8461, 0.7066], ["O", 0.2954, 0.3922, 0.7169], ["O", 0.3909, 0.0508, 0.2124], ["Hf", 0.4466, 0.9086, 0.7167], ["O", 0.9732, 0.645, 0.7651], ["B", 0.8926, 0.552, 0.2507], ["N", 0.7996, 0.1982, 0.6454], ["Hf", 0.6452, 0.0797, 0.8551], ["N", 0.8568, 0.2042, 0.7453], ["O", 0.0949, 0.478, 0.7695], ["Hf", 0.1892, 0.5171, 0.694], ["N", 0.4957, 0.5473, 0.2053], ["O", 0.6928, 0.9757, 0.2781], ["O", 0.901, 0.3707, 0.4636], ["N", 0.8278, 0.6225, 0.6001], ["B", 0.7825, 0.2706, 0.4513], ["Hf", 0.0465, 0.4958, 0.5189], ["O", 0.3651, 0.8535, 0.5334], ["O", 0.5739, 0.6702, 0.4025], ["Hf", 0.6196, 0.7367, 0.4758], ["N", 0.3144, 0.279, 0.5036], ["O", 0.4423, 0.9449, 0.8791], ["O", 0.6175, 0.1305, 0.5786], ["B", 0.2091, 0.9839, 0.7658], ["B", 0.1847, 0.5763, 0.8838], ["B", 0.2877, 0.7118, 0.5211], ["N", 0.7635, 0.8499, 0.8153], ["O", 0.5313, 0.5455, 0.6911], ["Hf", 0.4111, 0.0119, 0.5898], ["O", 0.0698, 0.9307, 0.7707], ["O", 0.3181, 0.8565, 0.6488], ["Hf", 0.3129, 0.4552, 0.5648], ["O", 0.2657, 0.894, 0.7628], ["B", 0.9664, 0.737, 0.3257], ["Hf", 0.0349, 0.1681, 0.3557], ["O", 0.9989, 0.6457, 0.5359], ["O", 0.8224, 0.7109, 0.7315], ["N", 0.2711, 0.077, 0.6145], ["N", 0.0564, 0.4615, 0.8763], ["Hf", 0.9134, 0.7741, 0.8112], ["Hf", 0.9834, 0.2982, 0.8166], ["Hf", 0.2373, 0.9848, 0.3663], ["O", 0.313, 0.0529, 0.2981], ["N", 0.6454, 0.318, 0.3637], ["O", 0.5787, 0.5202, 0.583], ["B", 0.2416, 0.7013, 0.4209], ["B", 0.1758, 0.7651, 0.6398], ["N", 0.222, 0.3824, 0.2216], ["B", 0.6472, 0.4289, 0.3471], ["O", 0.086, 0.3693, 0.3577], ["Hf", 0.0785, 0.1548, 0.5247], ["B", 0.6597, 0.1362, 0.6292], ["N", 0.2215, 0.6484, 0.4726], ["O", 0.2414, 0.2105, 0.3724], ["O", 0.8685, 0.0222, 0.5091], ["B", 0.3652, 0.1892, 0.5068], ["O", 0.683, 0.7674, 0.3041], ["O", 0.9204, 0.6704, 0.2779], ["Hf", 0.6342, 0.7104, 0.7317], ["O", 0.7771, 0.4934, 0.2194], ["N", 0.3986, 0.3436, 0.6334], ["B", 0.3302, 0.3451, 0.3849], ["O", 0.1447, 0.2675, 0.8188], ["B", 0.596, 0.5332, 0.8205], ["B", 0.3849, 0.1247, 0.2552], ["O", 0.0693, 0.7545, 0.8518], ["B", 0.1431, 0.9576, 0.592], ["O", 0.5441, 0.068, 0.6631], ["B", 0.2112, 0.4898, 0.3676], ["Hf", 0.4636, 0.9819, 0.4627], ["O", 0.8553, 0.5358, 0.686], ["B", 0.89, 0.2404, 0.6912], ["N", 0.5417, 0.6287, 0.8048], ["O", 0.1225, 0.3569, 0.5255], ["O", 0.252, 0.6124, 0.5609], ["O", 0.2994, 0.1263, 0.7644], ["O", 0.3373, 0.5302, 0.6418], ["O", 0.3162, 0.7037, 0.742], ["N", 0.4484, 0.4099, 0.4215], ["O", 0.8353, 0.8839, 0.4323], ["N", 0.6421, 0.5337, 0.3202], ["O", 0.9754, 0.4911, 0.255], ["O", 0.8761, 0.212, 0.2923], ["O", 0.9988, 0.1384, 0.4373], ["O", 0.6851, 0.1663, 0.2375], ["O", 0.9664, 0.9619, 0.8639], ["O", 0.7351, 0.5838, 0.8318], ["O", 0.4398, 0.1018, 0.3988], ["N", 0.839, 0.0966, 0.8514], ["O", 0.9389, 0.3985, 0.5829], ["B", 0.6182, 0.766, 0.8278], ["O", 0.5663, 0.8795, 0.4726], ["Hf", 0.1658, 0.6816, 0.7923], ["O", 0.7678, 0.2918, 0.8489], ["O", 0.1219, 0.6354, 0.6602], ["B", 0.2779, 0.2099, 0.6168], ["Hf", 0.5914, 0.4611, 0.2431], ["B", 0.9747, 0.6953, 0.5798], ["B", 0.9251, 0.3206, 0.6243], ["B", 0.7175, 0.62, 0.5683], ["B", 0.8939, 0.0148, 0.4583], ["O", 0.2188, 0.6179, 0.3778], ["N", 0.8594, 0.7479, 0.3567], ["B", 0.743, 0.9103, 0.3097], ["B", 0.7811, 0.5195, 0.6408], ["B", 0.8842, 0.6281, 0.7244], ["B", 0.907, 0.8762, 0.3859], ["B", 0.7501, 0.117, 0.2696], ["B", 0.3598, 0.4693, 0.2132], ["N", 0.5923, 0.0494, 0.7776], ["O", 0.6501, 0.3986, 0.6401], ["B", 0.3919, 0.4512, 0.6713], ["O", 0.1726, 0.2339, 0.597], ["N", 0.3343, 0.4757, 0.3669], ["N", 0.0198, 0.3423, 0.6683], ["O", 0.8483, 0.9849, 0.3447], ["Hf", 0.3157, 0.3054, 0.7814], ["N", 0.4076, 0.0981, 0.5124], ["O", 0.0777, 0.9839, 0.5519], ["O", 0.0498, 0.9742, 0.3845], ["B", 0.5459, 0.4152, 0.6191], ["H", 0.595, 0.0953, 0.2245], ["H", 0.3348, 0.9509, 0.2185], ["H", 0.9047, 0.3078, 0.2806], ["H", 0.0546, 0.5407, 0.2786], ["H", 0.7461, 0.3656, 0.8419], ["H", 0.1195, 0.8044, 0.8826], ["H", 0.0529, 0.0491, 0.8698], ["H", 0.9774, 0.4472, 0.9008]]}, "definitions": "The barrier for holes is the channel's valence edge less the insulator's, and that for electrons is the insulator's conduction edge less the channel's. By our own rule, the glass's valence edge passes over one filled level for every 20 anions, which in oxides usually puts it 0.2 to 0.7 eV under the highest, and with nitrogen can put it further. Its conduction edge passes over up to as many empty levels that are spread over fewer than ten atoms.", "run_times": ["r²SCAN and HSE06 on the channel in our DFT code, 2 runs (3 to 12 atoms): 8 to 30 s each on 16 vCPUs (AMD EPYC, Intel Xeon).", "melt, quench and vibrations of the glass with PET-MAD, 6 runs (122 atoms): 2,668 to 2,915 s each on 4 vCPUs (AMD EPYC).", "r²SCAN relaxation of the glass in our DFT code, 6 runs (122 atoms): 206 to 900 s each on 16 vCPUs (AMD EPYC).", "levels of the glass in our DFT code, once with HSE06 and twice with dielectric-dependent PBE0, 6 runs (122 atoms): 377 to 585 s each on 16 vCPUs (AMD EPYC, Intel Xeon).", "melt and quench of the film with PET-MAD, 16 runs (148 atoms): 1,436 to 3,678 s each on 4 vCPUs (AMD EPYC, Intel Xeon).", "relaxation of the sheet on the film with PET-MAD and D3, 16 runs (184 atoms): 449 to 815 s each on 4 vCPUs (AMD EPYC).", "r²SCAN+rVV10 relaxation of the stack in our DFT code, 16 runs (184 atoms): 86 to 371 s each on 16 vCPUs (AMD EPYC, Intel Xeon)."]}